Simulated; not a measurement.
{"formula": "Sc2ReSi2", "space_group": "P4/mbm", "property": "plasma frequency and Fermi velocity", "method": {"name": "r²SCAN", "program": "The DFT code and BoltzTraP2 26.3.1", "known_error": "In our tests on 28 metals, its plasma frequencies missed the measured ones by 13% in the median and were mostly too high, most of all in the magnets Fe and FeSn, at 1.7 and 2.6 times the measured."}, "notes": ["BoltzTraP2 interpolated the bands from 130 irreducible k-points. The sums over the Fermi surface are at 300 K, without spin–orbit coupling. The plasma frequency is Drude's, unscreened. All electrons are taken to have one mean free path λ, which isn't calculated. Correlations that make electrons heavier are left out."], "structure": {"cell": {"a": 6.529, "c": 3.878}, "sites": [["Sc", "4g", 0.176, 0.676, 0], ["Re", "2b", 0, 0, 0.5], ["Si", "4h", 0.3704, 0.8704, 0.5]], "relaxed_in": "r²SCAN", "starting_structure": "a calculated one from the Alexandria database"}, "values": {"plasma_frequency_eV": 3.35, "rms_fermi_velocity_1e5_m_per_s": 4.33, "resistivity_times_mean_free_path_1e-16_ohm_m2": 19.7, "lowest_plasma_frequency_eV": 3.33, "highest_plasma_frequency_eV": 3.35, "resistivity_times_mean_free_path_along_best_axis_1e-16_ohm_m2": 19.6, "resistivity_times_mean_free_path_along_worst_axis_1e-16_ohm_m2": 20.1}, "ground_state": {"method": "r²SCAN", "program": "dft", "energy_above_hull_meV_per_atom": 6, "magnetic_order": "none"}, "notes_on_the_results": {"notes": ["The plasma frequency is 3.35 eV in the ab plane and 3.33 along c, with a root mean square of 3.35. On their own k-mesh, these sums have 0.38 states per eV and atom at the Fermi level.", "The resistivity times λ is 19.6 × 10⁻¹⁶ Ω m² in the ab plane and 20.1 along c, with a harmonic mean of 19.7."]}, "run_times": {"this_property": ["r²SCAN single point with band energies (10 atoms, 252 k-points, bands at 54 k-points): 18 s on 4 vCPUs (Intel Xeon).", "r²SCAN single point with band energies, 2 runs (10 atoms, 252 k-points): 7 s (bands at 130 k-points) and 16 s (bands at 320 k-points) on 16 vCPUs (Intel Xeon).", "BoltzTraP2, band interpolation and Boltzmann transport, 2 runs (10 atoms, 6 bands): 7 s (54 irreducible k-points) and 8 s (130 irreducible k-points) on 4 vCPUs (AMD EPYC).", "Together these used 8.3 vCPU-minutes."]}}